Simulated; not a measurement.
{"formula": "KLaMnTe3", "space_group": "Cmcm", "property": "effective masses", "method": {"name": "r²SCAN+rVV10 without spin–orbit coupling or phonons, as the bare bands' conductivity masses, averaged over each edge's carriers at 300 K", "program": "The DFT code and BoltzTraP2 26.3.1"}, "notes": ["A carrier's mass is the harmonic mean over directions.", "The distance to the next band is the least at one k-point, among the states within 0.1 eV of the edge.", "The masses are averaged over magnetic domains.", "Spin–orbit coupling on its heavy atoms can change the masses markedly.", "The moments are held in their order, which a real crystal may have lost at 300 K. Another order, even of nearly the same energy, can halve or double a heavy mass.", "The remaining notes are on the crystal's structure and ground state.", "Without a U, the gap in r²SCAN+rVV10 of a compound with moments on an open d shell can be several times too narrow.", "With spin–orbit coupling a gap in r²SCAN+rVV10 is usually too narrow, so it needn't be nearer the real one than the gap without.", "r²SCAN+rVV10 can choose the wrong magnetic order, or give one to a crystal that really has none."], "caution": "Some of these results are doubtful; see the notes after them.", "structure": {"cell": {"a": 4.569, "b": 15.204, "c": 12.228}, "sites": [["K", "4c", 0, 0.2506, 0.25], ["La", "4a", 0, 0, 0], ["Mn", "4c", 0, 0.5353, 0.25], ["Te", "4c", 0, 0.9296, 0.25], ["Te", "8f", 0, 0.3623, 0.5697]], "relaxed_in": "r²SCAN+rVV10", "starting_structure": "a calculated one from the Open Quantum Materials Database"}, "values": {"electron_mass_mₑ": 3.1, "electron_masses_by_direction_mₑ": {"along c": 2.3, "along a": 2.6, "along b": 6.7}, "electron_density_of_states_mass_mₑ": 4.2, "effective_density_of_conduction_states_at_300_K_per_cm3": 2.2e+20, "distance_to_the_next_conduction_band_of_its_spin_eV": 0.0, "hole_mass_mₑ": 1.8, "hole_masses_by_direction_mₑ": {"along b": 1.1, "along c": 2.8, "along a": 2.8}, "hole_density_of_states_mass_mₑ": 3.2, "effective_density_of_valence_states_at_300_K_per_cm3": 1.4e+20, "distance_to_the_next_valence_band_of_its_spin_eV": 0.0}, "ground_state": {"method": "r²SCAN+rVV10", "program": "dft", "energy_above_hull_meV_per_atom": 19, "magnetic_order": "antiferromagnetic"}, "notes_on_the_results": {"notes": ["The magnetic cell is twice as large as the crystal's primitive cell. That folds the bands, so the next band can be the same one, brought from another wavevector.", "The remaining notes are on the crystal's structure and ground state.", "The ground state's band edges weren't searched for again with spin–orbit coupling, so its gap with that may be too wide."], "on_the_method": {"known_error": "We have no test on magnets or on bands as narrow as its electrons', whose masses depend strongly on the functional, and whose real carriers often hop as small polarons."}}, "run_times": {"this_property": ["r²SCAN+rVV10 single point with band energies, 7 runs (24 atoms, 48 k-points, spin-polarised): from 47 s (bands at 2 k-points) to 11 min (bands at 320 k-points) on 16 vCPUs (Intel Xeon), summing to 40 min.", "BoltzTraP2, band interpolation and Boltzmann transport (24 atoms, 26 bands, 691 irreducible k-points): 19 s on 4 vCPUs (AMD EPYC).", "Together these used 11 vCPU-hours."]}}